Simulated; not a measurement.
{"formula": "VCoRuIr", "space_group": "Pmmm", "property": "Bader charges", "method": {"name": "r²SCAN, with Bader's analysis of the density", "program": "our DFT code", "known_error": "In our tests on over 100 crystals, our DFT code's and VASP's mean charges of an element differed by 0.01 e in the median, and by about 0.3 e at most, in perchlorates, where our DFT code's match a calculation with all the electrons."}, "notes": ["A Bader charge is not an oxidation state: in a salt it's usually smaller, and in an alloy it also counts how the atoms share the space.", "Our own script averages the atoms' charges, and gives any maximum of the density on a bond between two like atoms of a non-metal or metalloid to those atoms.", "Electrons between the atoms, as in an electride, count as an atom's unless the density has a maximum there.", "The values leave out spin–orbit coupling.", "The remaining notes are on the crystal's structure and ground state.", "r²SCAN puts the magnetic metals Cr, Fe and Co too low in energy beside many of their compounds, so one that has been made can seem unstable, most of all where that element is among its competing phases.", "r²SCAN can give a metal moments that are too large, or that the real one lacks, and can choose the wrong order."], "structure": {"cell": {"a": 3.596, "b": 3.762, "c": 3.779}, "sites": [["V", "1a", 0, 0, 0], ["Co", "1g", 0, 0.5, 0.5], ["Ru", "1f", 0.5, 0.5, 0], ["Ir", "1d", 0.5, 0, 0.5]], "relaxed_in": "r²SCAN", "starting_structure": "a calculated one from the Alexandria database"}, "values": {"mean_charges_e": {"V": 1.26, "Co": 0.05, "Ru": -0.34, "Ir": -0.97}, "mean_basin_volumes_Å3": {"V": 8.7, "Co": 10.6, "Ru": 14.7, "Ir": 17.1}}, "ground_state": {"method": "r²SCAN", "program": "our DFT code", "energy_above_hull_meV_per_atom": 67, "magnetic_order": "antiferromagnetic"}, "run_times": {"this_property": ["Our DFT code, r²SCAN single point with Bader charges (8 atoms, 2,156 k-points, spin-polarised): 61 s on 16 vCPUs (AMD EPYC)."]}}